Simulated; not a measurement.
{"formula": "KNa2VBr6", "space_group": "R3", "property": "Bader charges", "method": {"name": "r²SCAN+U+rVV10 (U = 1 eV on V), with Bader's analysis of the density", "program": "our DFT code", "known_error": "In our tests on over 100 crystals, our DFT code's and VASP's mean charges of an element differed by 0.01 e in the median, and by about 0.3 e at most, in perchlorates, where our DFT code's match a calculation with all the electrons."}, "notes": ["A Bader charge is not an oxidation state: in a salt it's usually smaller, and in an alloy it also counts how the atoms share the space.", "Our own script averages the atoms' charges, and gives any maximum of the density on a bond between two like atoms of a non-metal or metalloid to those atoms.", "The remaining notes are on the crystal's structure and ground state.", "In our tests on five chlorides and bromides, the gap in r²SCAN with a U was up to 1.5 eV too narrow.", "r²SCAN+U+rVV10 can choose the wrong magnetic order, or give one to a crystal that really has none."], "caution": "The crystal's structure or ground state is in some doubt; see the notes after the results.", "values": {"mean_charges_e": {"K": 0.84, "Na": 0.88, "V": 1.67, "Br": -0.71}, "mean_basin_volumes_Å3": {"K": 21.2, "Na": 9.7, "V": 10.4, "Br": 40.5}}, "structure": {"cell": {"a": 7.25, "c": 19.616}, "sites": [["K", "3a", 0, 0, 0], ["Na", "3a", 0, 0, 0.189], ["Na", "3a", 0, 0, 0.7041], ["V", "3a", 0, 0, 0.5119], ["Br", "9b", 0.0398, 0.3691, 0.1064], ["Br", "9b", 0.0628, 0.6887, 0.2575]], "relaxed_in": "r²SCAN+U+rVV10 (U = 1 eV on V)", "starting_structure": "a calculated one from the Alexandria database"}, "ground_state": {"method": "r²SCAN+U+rVV10", "program": "our DFT code", "energy_above_hull_meV_per_atom": 49, "magnetic_order": "ferromagnetic", "kind_of_order_is_decided_in_this_method": false}, "notes_on_the_results": {"notes": ["The remaining notes are on the crystal's structure and ground state.", "The magnetic order is undecided, since the lowest states are too close to rank with confidence. The spins lie 7.3 Å or more apart and hardly couple, so they would be paramagnetic at all but the lowest temperatures.", "The gap depends on the order: in r²SCAN+U+rVV10 and on the same k-points, another state, with opposed spins and no net moment, has a gap that is 0.11 eV wider."]}, "run_times": {"this_property": ["Our DFT code, r²SCAN+U+rVV10 single point with Bader charges (10 atoms, 200 k-points, spin-polarised): 44 s on 16 vCPUs (Intel Xeon)."]}}